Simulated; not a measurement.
{"formula": "ScAsS3", "space_group": "Pnma", "property": "point defect", "of": {"defect": "Mg on Sc's site"}, "method": {"name": "DD-RSH-CAM supercell at one k-point, with the atoms held where r²SCAN+rVV10 left them after a search in PBEsol, and corrected for its size", "program": "VASP 6.6.1, with our DFT code for the band gap and the permittivities, and pydefect 0.10.1 for the correction", "known_error": "Four deep acceptors' levels were 0.4 to 1.2 eV deeper than measured."}, "notes": ["Charges from +1 to −1 were calculated, in a supercell of 60 atoms whose images lie 9.5 Å apart. There, at one mean-value k-point, away from Γ, VASP relaxed nine defect structures with PBEsol, and then, with r²SCAN+rVV10, the best at each charge that the defect held. A relaxation stops, often at its first step in the second functional, once it is predicted to gain under 4 meV more in the first or 8 meV in the second, and that gain is counted. One that runs out of steps may have up to 50 meV left. The size correction (after Kumagai and Oba) uses a static permittivity of 14 to 21 by axis.", "VASP then ran DD-RSH-CAM on four of the defect's structures and on the perfect cell, with the atoms held. Those are the states that were stable in r²SCAN or might become so, and the hybrid hasn't tested any other charge. The valence-band top is the perfect cell's highest level, moved by r²SCAN's step from its k-point to the true top, and the gap of 1.8 eV is DD-RSH-CAM's by our DFT code. DD-RSH-CAM's share of exact exchange falls from 100% at short range to 13% at long range, which is the inverse of the crystal's electronic permittivity, and is half way between at 0.4 Å.", "This Mg has no valence electron left to give once the defect's charge is −1, so at +1 the further holes are on the host's atoms. Only the nearest neighbours are listed, so longer bonds may be left out."], "caution": "The crystal's structure or ground state is in some doubt; see the notes after the results.", "values": {"host_band_gap_eV": 1.81, "stable_charges": [1, -1], "transition_levels": [{"charges": "+1/-1", "above_valence_band_eV": 0.7, "below_conduction_band_eV": 1.11}]}, "structure": {"cell": {"a": 9.532, "b": 3.614, "c": 12.889}, "sites": [["Sc", "4c", 0.1503, 0.25, 0.0364], ["As", "4c", 0.0607, 0.25, 0.639], ["S", "4c", 0.1624, 0.25, 0.478], ["S", "4c", 0.304, 0.25, 0.2062], ["S", "4c", 0.4926, 0.25, 0.6183]], "relaxed_in": "r²SCAN+rVV10", "starting_structure": "a calculated one from the Alexandria database"}, "ground_state": {"method": "r²SCAN+rVV10", "program": "our DFT code", "energy_above_hull_meV_per_atom": 48, "magnetic_order": "none"}, "notes_on_the_results": {"notes": ["As the Fermi level rises through the gap, the defect's charge goes from +1 to −1. (+1/−1) lies 0.70 eV above the valence-band top and 1.11 eV below the conduction-band bottom. It takes more than one electron at once (negative U), and there the charge 0 lies 0.44 eV higher.", "Counting from the valence-band top, the study from r²SCAN+rVV10's energies, in HSE06's gap of 1.6 eV, has (+1/−1) at 0.43 eV. That puts (+1/−1) 1.16 eV below HSE06's conduction-band bottom.", "At a charge of −1, it has 6 S at 2.51 to 2.68 Å, where Sc had 6 S at 2.50 to 2.65 Å. At a charge of +1, it has 6 S at 2.42 to 2.65 Å, where Sc had 6 S at 2.50 to 2.65 Å, and lies 0.5 Å off the site, and 2 S atoms have moved 0.7 Å towards the defect's site, and two S have formed a bond of 2.16 Å.", "The remaining notes are on the crystal's structure and ground state.", "At its size, the gap in r²SCAN+rVV10 is typically 20 to 40% too narrow, by our tests, and can be under half the real one."]}, "run_times": {"this_property": ["Our DFT code, r²SCAN DFPT permittivity and Born charges with their ground state (20 atoms, 60 k-points, further k-points of its own for the field's response): 1.7 min on 16 vCPUs (AMD EPYC).", "Our DFT code, RPA@r²SCAN dielectric matrix at one q-point with its ground state (20 atoms, 3 k-points, 1,852 empty bands, 150 eV screening cutoff): 75 s on 16 vCPUs (AMD EPYC).", "Our DFT code, DD-RSH-CAM single point (20 atoms, 48 k-points): 2.1 min on 32 vCPUs (AMD EPYC).", "Our DFT code, DD-RSH-CAM's screened stand-in single point with band energies (20 atoms, 48 k-points, bands at 2 k-points): 2.0 min on 32 vCPUs (AMD EPYC).", "Our DFT code, r²SCAN single point, 2 runs (20 atoms): 14 s (20 k-points) and 29 s (84 k-points) on 4 vCPUs (AMD EPYC).", "Our DFT code, r²SCAN single point with band energies (20 atoms, 20 k-points, bands at 66 k-points): 11 s on 16 vCPUs (AMD EPYC).", "Our DFT code, r²SCAN single point with band energies, 5 runs (20 atoms): from 13 s (20 k-points, bands at 5 k-points) to 19 s (20 k-points, bands at 14 k-points) on 4 vCPUs (AMD EPYC), summing to 83 s.", "Our DFT code, HSE06 single point with band energies (20 atoms, 48 k-points, bands at 2 k-points): 2.0 min on 32 vCPUs (AMD EPYC).", "Our DFT code, r²SCAN DFPT Γ-point phonons, permittivity and Born charges with their ground state (20 atoms, 60 k-points, further k-points of its own for the field's response): 2.6 min on 16 vCPUs (AMD EPYC).", "pydefect, finite-size charge corrections, 14 runs: 2 to 3 s each on 4 vCPUs, summing to 36 s.", "Its runs, timed or not, include those on the perfect crystal, and the semilocal search for the defect's structures."]}}